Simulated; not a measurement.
{"material": "amorphous Sn₆₆Zn₂₇Hf₇ oxide", "family": "amorphous oxide semiconductors", "design": {"base": "Sn", "second": "Zn", "second_percent": 27, "third": "Hf", "third_percent": 7, "fourth": null, "fourth_percent": 0}, "nominal_atomic_percent": {"Hf": 2.56, "O": 63.37, "Sn": 24.18, "Zn": 9.89}, "method": "One cell of this glass, which learned potentials quenched from the melt and DFT then relaxed. One cell's values scatter about the glass's. Springs kept the hot anions from pairing. So fast a quench leaves more disorder than a real glass has, and the composition may really crystallise or unmix. VASP then calculated the cells in r²SCAN+rVV10 at one k-point, without spin. A cell counts as relaxed if no force is over 0.15 eV/Å. A learned potential proposes how the ions follow a strain or a field, and directions in which it slides are pinned. That can leave one cell's modulus a fifth too high. The moduli are Voigt's averages, an upper bound. Neighbours are counted within 1.32 times the cation's usual distance to its three nearest anions, and their means are over the cations. The mean bond length averages each kind of bond's median. The formation energy is from the elements' crystals and molecules, whose runs had their own cutoff and k-meshes, with no correction. The electrons' responses are plain r²SCAN's. ε∞ is from our DFT code, by perturbation theory on a 3×3×3 mesh, with the cells as VASP had relaxed them. The ions' part of κ is VASP's, with Born charges from a finite field at one k-point. The spectrum is VASP's, of independent electrons on a 3×3×3 mesh, with the empty bands raised by HSE06's shift. Tauc's line is fitted where α is 30,000 to 200,000 per cm, and no gap is given where it ends well below the cells' lowest transitions. The index is at 633 nm, from our DFT code's ε∞, with that spectrum's dispersion.", "check_against_measurements": {"summary": "Against measurements on dense films and bulk glasses of oxides and oxynitrides, this method's mean error, and its root-mean-square error in a change, were: density 1% low and 5% (45 cases); Young's modulus 18% low and 21% (29 cases); index 1% high and 3% (34 cases); dielectric constant κ 3% low and 37% (76 cases); Tauc gap 13% low and 23% (31 cases, and 1 with no value). Over amorphous materials of all sorts, they were 1% high and 2% for 50 bond lengths, and 1% high and 13% for 53 coordination numbers. No formation energy or thermal conductivity was compared. Those cases had ε∞ from VASP's finite field at one k-point, so the index and κ with our DFT code's ε∞ haven't been compared with measurements.", "properties": {"density": {"bar": "met", "least_change_taken_as_resolved": "12%"}, "Young's modulus": {"bar": "missed, with an error in a change of 21% (23% among films), against a bar of 11% and 64% for predicting no change", "least_change_taken_as_resolved": "26%"}, "refractive index": {"bar": "missed, with an error in a change of 4.1% among films, against a bar of 3.5% and 19% for predicting no change", "least_change_taken_as_resolved": "7%"}, "dielectric constant κ": {"bar": "missed, with an error in a change of 37% (45% among films), against a bar of 15% and 90% for predicting no change", "least_change_taken_as_resolved": "57%"}, "mean bond length": {"bar": "missed, with an error in a change of 2.7% among films, against a bar of 2% and 22% for predicting no change", "least_change_taken_as_resolved": "4%"}, "mean coordination number": {"bar": "missed, with an error in a change of 13% (15% among films), against a bar of 10% and 69% for predicting no change", "least_change_taken_as_resolved": "17%"}}}, "atoms_in_the_cell": {"Hf": 2, "O": 64, "Sn": 25, "Zn": 10}, "density_g_per_cm3": 6.599, "youngs_modulus_gpa": 124.083, "mean_coordination": 5.514, "mean_bond_length_angstrom": 2.066, "formation_energy_ev_per_atom": -1.836, "static_dielectric_constant": 16.114, "refractive_index": 2.119, "bulk_modulus_gpa": 103.643, "shear_modulus_gpa": 47.707, "electronic_dielectric_constant": 4.289, "hse06_gap_between_levels_at_gamma_ev": 2.49, "failures": [], "structure_from_the_learned_potential": {"cubic_cell_side_angstrom": 10.82, "positions_angstrom": {"Hf": [[9.102, 7.764, 0.323], [0.899, 10.606, 2.008]], "O": [[6.496, 3.577, 10.307], [10.203, 9.437, 1.217], [0.502, 10.702, 8.504], [7.925, 9.491, 0.11], [6.705, 3.909, 5.038], [7.713, 8.857, 7.463], [4.95, 8.16, 2.162], [7.687, 2.555, 7.427], [8.816, 0.375, 9.335], [4.921, 5.865, 10.223], [0.699, 2.527, 7.616], [9.011, 5.438, 0.484], [5.72, 5.35, 2.11], [9.838, 0.927, 2.823], [1.504, 9.542, 6.112], [7.743, 1.681, 0.625], [8.706, 7.133, 2.386], [7.271, 9.646, 2.693], [4.101, 10.709, 3.85], [7.208, 6.103, 8.211], [3.03, 7.745, 0.286], [3.941, 3.018, 0.224], [0.377, 5.652, 9.091], [2.715, 0.939, 9.555], [2.998, 6.873, 2.955], [3.262, 4.095, 3.049], [2.851, 1.162, 6.453], [5.301, 0.131, 1.356], [0.094, 0.972, 0.454], [7.147, 0.711, 4.832], [1.056, 3.35, 10.577], [0.406, 6.447, 3.934], [2.41, 10.117, 0.945], [1.482, 9.241, 3.454], [1.799, 4.122, 5.561], [4.49, 2.612, 4.966], [9.454, 2.815, 5.284], [7.019, 7.235, 0.123], [0.199, 6.915, 0.863], [4.647, 7.31, 7.558], [9.077, 4.239, 3.136], [5.762, 2.409, 2.593], [1.925, 8.144, 8.903], [2.566, 5.288, 0.674], [9.578, 9.181, 4.299], [9.743, 0.215, 6.446], [4.341, 5.375, 5.066], [5.74, 1.147, 9.557], [4.834, 2.978, 7.699], [9.502, 8.004, 9.223], [3.716, 8.217, 5.261], [1.714, 6.759, 6.162], [8.262, 6.561, 5.254], [5.605, 0.515, 6.848], [2.868, 4.853, 8.134], [5.136, 8.959, 10.071], [0.716, 4.065, 2.523], [9.855, 5.098, 6.902], [2.096, 1.621, 2.448], [6.295, 8.421, 4.97], [3.687, 9.872, 8.095], [0.957, 1.369, 4.666], [9.54, 2.857, 9.302], [10.228, 8.12, 6.802]], "Sn": [[4.173, 6.393, 1.289], [7.627, 2.089, 9.355], [5.259, 4.057, 3.615], [2.331, 5.567, 4.288], [2.305, 3.367, 1.335], [10.432, 2.707, 3.594], [6.338, 2.187, 6.03], [8.728, 6.894, 7.254], [9.042, 0.222, 0.681], [3.485, 8.841, 3.417], [1.622, 6.616, 10.273], [5.892, 7.276, 9.144], [7.926, 8.122, 3.904], [0.377, 8.23, 5.021], [4.176, 1.064, 8.123], [9.475, 9.751, 8.065], [2.973, 1.46, 4.371], [3.089, 9.548, 10.015], [6.188, 9.213, 0.979], [5.607, 1.986, 0.638], [2.872, 8.305, 7.078], [1.061, 5.001, 7.286], [0.7, 1.692, 9.514], [10.154, 5.687, 2.291], [0.9, 0.654, 6.609]], "Zn": [[9.578, 3.03, 7.214], [9.025, 0.283, 4.611], [6.021, 0.422, 3.252], [7.026, 5.173, 0.495], [8.534, 4.63, 4.999], [6.541, 9.832, 6.246], [5.251, 6.985, 5.695], [10.154, 4.395, 10.2], [4.384, 4.14, 9.398], [3.753, 4.075, 6.525]]}}, "structure_relaxed_by_dft": {"cubic_cell_side_angstrom": 10.798, "positions_angstrom": {"Hf": [[9.093, 7.753, 0.336], [0.904, 10.594, 2.02]], "O": [[6.485, 3.567, 10.274], [10.196, 9.408, 1.218], [0.504, 10.68, 8.501], [7.926, 9.476, 0.116], [6.696, 3.911, 5.032], [7.669, 8.822, 7.478], [4.946, 8.149, 2.151], [7.664, 2.539, 7.416], [8.796, 0.367, 9.328], [4.928, 5.866, 10.197], [0.704, 2.549, 7.595], [8.984, 5.439, 0.486], [5.713, 5.349, 2.107], [9.811, 0.928, 2.803], [1.497, 9.521, 6.104], [7.721, 1.676, 0.636], [8.692, 7.118, 2.387], [7.275, 9.651, 2.676], [4.079, 10.696, 3.845], [7.213, 6.063, 8.22], [3.02, 7.731, 0.273], [3.938, 3.008, 0.223], [0.368, 5.626, 9.045], [2.7, 0.957, 9.533], [2.989, 6.861, 2.939], [3.263, 4.094, 3.033], [2.837, 1.164, 6.445], [5.271, 0.131, 1.35], [0.096, 0.963, 0.455], [7.123, 0.715, 4.823], [1.04, 3.351, 10.567], [0.398, 6.427, 3.924], [2.416, 10.098, 0.95], [1.479, 9.224, 3.454], [1.798, 4.084, 5.524], [4.484, 2.611, 4.952], [9.413, 2.765, 5.266], [7.01, 7.237, 0.131], [0.211, 6.892, 0.861], [4.651, 7.292, 7.534], [9.048, 4.229, 3.132], [5.756, 2.413, 2.589], [1.904, 8.122, 8.874], [2.57, 5.274, 0.657], [9.563, 9.181, 4.289], [9.709, 0.212, 6.456], [4.333, 5.371, 5.05], [5.727, 1.128, 9.538], [4.837, 2.974, 7.68], [9.491, 7.964, 9.2], [3.702, 8.192, 5.242], [1.708, 6.721, 6.145], [8.24, 6.568, 5.252], [5.578, 0.511, 6.83], [2.869, 4.841, 8.116], [5.128, 8.954, 10.043], [0.718, 4.055, 2.526], [9.828, 5.068, 6.858], [2.099, 1.619, 2.444], [6.271, 8.419, 4.934], [3.669, 9.852, 8.077], [0.938, 1.349, 4.649], [9.521, 2.84, 9.29], [10.2, 8.107, 6.783]], "Sn": [[4.167, 6.386, 1.277], [7.611, 2.067, 9.339], [5.256, 4.06, 3.606], [2.326, 5.557, 4.276], [2.309, 3.361, 1.328], [10.404, 2.706, 3.585], [6.32, 2.185, 6.017], [8.721, 6.863, 7.253], [9.025, 0.226, 0.721], [3.482, 8.826, 3.402], [1.614, 6.588, 10.235], [5.903, 7.278, 9.114], [7.916, 8.124, 3.892], [0.375, 8.213, 5.008], [4.162, 1.066, 8.111], [9.448, 9.72, 8.066], [2.959, 1.467, 4.375], [3.082, 9.524, 9.993], [6.181, 9.203, 0.97], [5.598, 1.982, 0.638], [2.865, 8.28, 7.061], [1.061, 4.937, 7.262], [0.691, 1.699, 9.498], [10.135, 5.669, 2.285], [0.891, 0.645, 6.603]], "Zn": [[9.542, 3.01, 7.196], [8.998, 0.304, 4.617], [5.998, 0.426, 3.246], [7.002, 5.167, 0.488], [8.522, 4.63, 5.002], [6.515, 9.807, 6.239], [5.254, 6.974, 5.673], [10.114, 4.395, 10.175], [4.406, 4.137, 9.379], [3.765, 4.08, 6.509]]}}, "run_times": ["r²SCAN response to a field in our DFT code, 4 runs (101 atoms): 32 to 35 s each on one H100."]}